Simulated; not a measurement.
{"formula": "Zr3MnRu2", "space_group": "P4/mmm", "property": "magnetic ordering temperature, exchange couplings and magnons", "method": {"name": "r²SCAN linear response, with a classical Monte Carlo", "program": "The DFT code and UppASD 6.0.2"}, "notes": ["The spins are turned slightly, with all the electrons free to relax, and the energy is mapped on E = −Σ J e·e over pairs of unit vectors, so a positive J favours parallel spins.", "The Curie–Weiss temperature is much rougher than an ordering temperature, and can have the wrong sign where couplings compete.", "A coupling's neighbours are the number of such pairs that an atom of its first site has, on average.", "An element's sites are numbered as they come in the structure.", "The remaining notes are on the crystal's structure and ground state.", "r²SCAN can give a metal moments that are too large, or that the real one lacks, and can choose the wrong order."], "caution": "Some of these results are doubtful; see the notes after them.", "values": {"neel_temperature_K": 1090, "mean_field_temperature_K": 1500, "curie_weiss_temperature_K": 1310, "model_keeps_the_order": true, "magnon_bandwidth_meV": 688, "fastest_magnon_speed_km_per_s": 53, "slowest_magnon_speed_km_per_s": 40, "mean_spins_with_what_they_induce_μB": {"Mn": 1.74}, "chief_couplings": [{"pair": "Mn–Mn", "distance_Å": 3.26, "neighbours": 4, "spins": "parallel", "J_meV": 67.0}, {"pair": "Mn–Mn", "distance_Å": 4.61, "neighbours": 4, "spins": "parallel", "J_meV": 5.1}, {"pair": "Mn–Mn", "distance_Å": 6.52, "neighbours": 4, "spins": "parallel", "J_meV": 14.9}, {"pair": "Mn–Mn", "distance_Å": 7.29, "neighbours": 8, "spins": "parallel", "J_meV": 1.6}, {"pair": "Mn–Mn", "distance_Å": 10.42, "neighbours": 8, "spins": "opposed", "J_meV": -1.5}]}, "structure": {"cell": {"a": 3.261, "c": 9.892}, "sites": [["Zr", "1a", 0, 0, 0], ["Zr", "2g", 0, 0, 0.3284], ["Mn", "1d", 0.5, 0.5, 0.5], ["Ru", "2h", 0.5, 0.5, 0.1633]], "relaxed_in": "r²SCAN", "starting_structure": "a calculated one from the Alexandria database"}, "ground_state": {"method": "r²SCAN", "program": "dft", "energy_above_hull_meV_per_atom": 51, "magnetic_order": "antiferromagnetic"}, "notes_on_the_results": {"notes": ["With all its spins parallel, the crystal lies 8.0 meV per spin above this order in r²SCAN, which is far less than in the model. So its spins don't follow the model, and none of these values can be relied on.", "In this calculation it is a metal. The moment on Zr2 (0.51 μB) counts as induced, and not as a spin. Induced moments are by Hirshfeld's partitioning.", "All of one atom's couplings add up to: Mn +387 meV. In such a sum each counts as positive where it favours this order. The model fades them out between 12 and 24 Å, and each sum is of the faded ones, though the chief couplings are given whole. In the model, parallel spins lie 24 meV per spin above this order, with the structure held.", "In the model this order is stable against every small turn, so no spiral, canting or other order lies lower.", "The magnons are from linear spin-wave theory without anisotropy. The higher magnons would be broadened by the electrons' spin flips.", "The response is on a k-mesh of 675 points, with a smearing of 0.1 eV.", "A metal's distant couplings converge slowly. In our test on 142 metals of up to 16 atoms, by the force theorem, a k-mesh 1.5 times as fine, with the couplings faded out by 36 Å, changed the mean-field temperature by a median 1%. It changed those stiffnesses and magnon speeds that we would give as values by a median 3%, and one in ten by over 14%, and it reversed the order's stability against small turns in 9 of the metals.", "The remaining notes are on the crystal's structure and ground state.", "Against the structure on which the magnetic orders were first compared, the lowest one's relaxation strains the crystal by up to 2.2%."]}, "run_times": {"this_property": ["r²SCAN single point (12 atoms, 64 k-points, spin-polarised, light settings): 8 s on 4 vCPUs (AMD EPYC).", "r²SCAN single point with exchange couplings (12 atoms, 675 k-points, spin-polarised): 8.2 min on 8 vCPUs (Intel Xeon).", "UppASD, classical Heisenberg Monte Carlo temperature scan with the model's ground state and spin waves (2 spins and 564 couplings per cell, supercells of some thousands of spins): 6.5 min on 2 vCPUs (AMD EPYC).", "Together these used 79 vCPU-minutes."]}}